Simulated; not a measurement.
{"formula": "K3Bi2(AsO4)3", "space_group": "C2/c", "property": "effective masses", "method": {"name": "r²SCAN without spin–orbit coupling or phonons, as the bare bands' conductivity masses, averaged over each edge's carriers at 300 K", "program": "The DFT code and BoltzTraP2 26.3.1"}, "notes": ["A carrier's mass is the harmonic mean over directions.", "The distance to the next band is the least at one k-point, among the states within 0.1 eV of the edge.", "Spin–orbit coupling on its heavy atoms can change the masses markedly.", "Values are capped at 50 mₑ. A heavier mass is only rough, and the interpolation's noise can make it far too light.", "Coordinates of k are in the reciprocal axes of the conventional cell.", "The remaining notes are on the crystal's structure and ground state.", "With spin–orbit coupling a gap in r²SCAN is usually too narrow, so it needn't be nearer the real one than the gap without."], "caution": "Some of these results are doubtful; see the notes after them.", "structure": {"cell": {"a": 14.01, "b": 13.782, "c": 7.026, "beta": 114.52}, "sites": [["K", "4a", 0, 0, 0], ["K", "4e", 0, 0.223, 0.25], ["K", "4e", 0, 0.4823, 0.25], ["Bi", "8f", 0.2361, 0.3553, 0.1654], ["As", "4e", 0, 0.7438, 0.25], ["As", "8f", 0.2429, 0.3921, 0.6398], ["O", "8f", 0.0678, 0.3339, 0.9517], ["O", "8f", 0.0739, 0.1852, 0.6705], ["O", "8f", 0.1464, 0.0655, 0.365], ["O", "8f", 0.168, 0.4814, 0.6692], ["O", "8f", 0.1721, 0.3343, 0.4084], ["O", "8f", 0.2301, 0.1876, 0.1565]], "relaxed_in": "r²SCAN", "starting_structure": "a measured one from the Crystallography Open Database"}, "values": {"electron_mass_mₑ": 1.3, "electron_masses_by_direction_mₑ": {"at 8° from c": 0.94, "along b": 0.98, "at 8° from the normal to the bc plane": 4.3}, "electron_density_of_states_mass_mₑ": 2.9, "effective_density_of_conduction_states_at_300_K_per_cm3": 1.2e+20, "conduction_bottom_at": "near k = (0.56, 0, −0.52)", "distance_to_the_next_conduction_band_eV": 0.0, "hole_mass_mₑ": 5.5, "hole_masses_by_direction_mₑ": {"at 18° from the normal to the bc plane": 2.6, "at 18° from c": 6.6, "along b": "over 50"}, "hole_density_of_states_mass_mₑ": 7.3, "effective_density_of_valence_states_at_300_K_per_cm3": 5e+20, "valence_top_at": "near k = (0.56, 0, −0.52)", "distance_to_the_next_valence_band_eV": 0.0}, "ground_state": {"method": "r²SCAN", "program": "dft", "energy_above_hull_meV_per_atom": 0, "magnetic_order": "none"}, "notes_on_the_results": {"notes": ["Holes, whose edge lies at a point near k = (0.56, 0, −0.52): 2.63 mₑ at 18° from the normal to the bc plane, 6.56 at 18° from c and 100 along b, with a harmonic mean of 5.52. Their density-of-states mass, with all bands and valleys, is 7.33 mₑ. At the edge's own wavevector, the next band lies 0.18 eV lower. Among the states within 0.1 eV of the edge, that vertical distance falls to zero.", "The remaining notes are on the crystal's structure and ground state.", "The ground state's band edges weren't searched for again with spin–orbit coupling, so its gap with that may be too wide.", "Without spin–orbit coupling, a wide gap in r²SCAN of an oxide of Bi is typically within about 10% of the measured edge of absorption."], "on_the_method": {"known_error": "We have no test on bands as narrow as its holes', whose masses depend strongly on the functional, and whose real carriers often hop as small polarons."}}, "run_times": {"this_property": ["r²SCAN single point with band energies, 7 runs (40 atoms, 18 k-points): from 15 s (bands at 2 k-points) to 2.2 min (bands at 320 k-points) on 16 vCPUs, summing to 7.5 min.", "BoltzTraP2, band interpolation and Boltzmann transport (40 atoms, 9 bands, 467 irreducible k-points): 15 s on 4 vCPUs (Intel Xeon).", "Together these used 2.0 vCPU-hours."]}}